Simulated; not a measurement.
{"formula": "GaVO4", "space_group": "Cmcm", "property": "large polarons", "method": {"name": "r²SCAN, by Fröhlich's model and Feynman's solution of it, from the band masses, the Born charges and the vibrations at Γ", "program": "dft", "known_error": "In our tests on six simple semiconductors and halides, the electrons' coupling lay within 20% of the value that follows from measurements in five (listed by Devreese, arXiv:cond-mat/0004497) and was half of it in CuCl (whose measured phonon we took from memory), and holes, edges of d or f bands and compounds of Pb, Bi or Po weren't tested."}, "notes": ["Masses are in electron masses, at the polar phonons' energy from each band edge, and α is the Fröhlich coupling. The model leaves out short-range forces, which can trap a carrier whatever its α.", "Here k is in the reciprocal vectors of the cell that is given.", "The remaining notes are on the crystal's structure and ground state.", "In our tests on thirteen oxides of pentavalent V, the gap in r²SCAN was from 13% narrower than the measured one to 30% wider, and more often wider."], "caution": "Some of these results are doubtful; see the notes after them.", "structure": {"cell": {"a": 5.577, "b": 8.191, "c": 6.017}, "sites": [["Ga", "4a", 0, 0, 0], ["V", "4c", 0, 0.358, 0.25], ["O", "8f", 0, 0.238, 0.0297], ["O", "8g", 0.2337, 0.9794, 0.25]], "relaxed_in": "r²SCAN", "starting_structure": "a calculated one from the Alexandria database"}, "values": {"electron_frohlich_coupling": null, "electron_polaron_binding_meV": null, "electron_polaron_mass_m_e": null, "hole_frohlich_coupling": 2.85, "hole_polaron_binding_meV": 215, "hole_polaron_mass_m_e": 3.5, "mean_longitudinal_polar_phonon_meV": 73}, "ground_state": {"method": "r²SCAN", "program": "dft", "energy_above_hull_meV_per_atom": 0, "magnetic_order": "none"}, "notes_on_the_results": {"notes": ["ε∞ is 4.14 and ε₀ is 10.4, and 1/ε∞ − 1/ε₀, as a mean over directions, is 0.145. The longitudinal polar modes that screen most lie between 37 and 125 meV. One mean stands for them only roughly.", "Electrons, at a point near k = (0.18, 1, 0): the conductivity mass is 4.3, and α uses ⟨√m⟩² = 5.1. Summed over the polar modes, α is 4.58, and with a mean phonon of 74 meV the length √(ħ/2mω) is 3.2 Å. The polaron is bound by 362 meV, and its mass is 22. With the band's anisotropy, the coupling is taken to add to the polaron's mass as α = 5.46 would in a round band. By direction and band, the masses run from about 2.3 to 12 or more, so one mass stands for them only roughly. So heavy a carrier, with so short a length, may really be a small polaron, which this model doesn't describe. None of these numbers for the electrons counts as a value, since in r²SCAN another valley, or a flat stretch of the band, lies within 0.05 eV of their edge, and the model leaves that out.", "Holes, at Γ: the conductivity mass is 1.9, and α uses ⟨√m⟩² = 2.0. Summed over the polar modes, α is 2.85, and with a mean phonon of 72 meV the length √(ħ/2mω) is 5.2 Å. The polaron is bound by 215 meV, and its mass is 3.5. So heavy a carrier, with so short a length, may really be a small polaron, which this model doesn't describe."]}, "run_times": {"this_property": ["r²SCAN DFPT Γ-point phonons, permittivity and Born charges with their ground state (12 atoms, 60 k-points): 2.0 min on 16 vCPUs (AMD EPYC).", "r²SCAN single point with band energies, 6 runs (12 atoms, 60 k-points): from 4 s (bands at 4 k-points) to 17 s (bands at 99 k-points) on 4 vCPUs, summing to 51 s.", "Together these used 35 vCPU-minutes."]}}